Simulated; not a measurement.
{"formula": "Mn2FeCoP2", "space_group": "Pmc2_1", "property": "magnetic ground state among collinear orders", "method": {"name": "r²SCAN", "program": "dft", "known_error": "On metals of V to Ni other than oxides and halides in our tests, it told rightly whether a magnet has a net moment or is an antiferromagnet in 82 of 96, made strong magnets' net moments 14% too large on average, and gave moments to 13 of 22 that have no magnetic order. Its competing phases and elements may have used one too. Put on one zero, their energies agreed within 0.13 meV per atom in nine of ten, but about one magnetic run in fifty ended in another state."}, "notes": ["The moments are spins alone, and a site's is that within a sphere whose radius is about 0.4 of its atom's shortest bond.", "A label such as Mn1 counts that element's sites, in the structure's order.", "r²SCAN puts the magnetic metals Cr, Fe and Co too low in energy beside many of their compounds, so one that has been made can seem unstable, most of all where that element is among its competing phases.", "Plain r²SCAN's moments in the antiferromagnetic metals that we tested were about right where the measured ones are large, but 1 to 2 μB too high where those are about 2 μB or less. Plain r²SCAN also gives moments, small or large, to many metals that have no magnetic order.", "r²SCAN's large moments on Mn made several metals' volumes over 5% too large in our tests."], "caution": "Some of these results are doubtful; see the notes after them.", "structure": {"cell": {"a": 3.569, "b": 6.603, "c": 5.949}, "sites": [["Mn", "2a", 0, 0.0764, 0], ["Mn", "2b", 0.5, 0.4229, 0.0352], ["Fe", "2a", 0, 0.3142, 0.3677], ["Co", "2b", 0.5, 0.1838, 0.6638], ["P", "2a", 0, 0.3719, 0.7387], ["P", "2b", 0.5, 0.1242, 0.2973]], "relaxed_in": "r²SCAN", "starting_structure": "a calculated one from the Materials Project"}, "values": {"magnetic_order": "antiferromagnetic", "kind_of_order_is_decided_in_this_method": true, "net_moment_μB_per_formula_unit": 0.0, "site_moments_μB": {"Mn1": [3.46, -3.46], "Mn2": [3.37, -3.37], "Fe": [1.16, -1.16], "Co": [0.42, -0.42]}, "list_of_orders": [{"order": "the ground state's order (spins opposed in none of the Fe–Mn2 pairs at 2.67 Å, none of the Fe–Mn1 pairs at 2.71 Å, all of the Fe–Mn2 pairs at 2.72 Å and all of the Mn2–Mn2 pairs at 3.12 Å)", "energy_meV_per_magnetic_atom": -5.4}, {"order": "parallel spins (0.6 μB on Fe)", "energy_meV_per_magnetic_atom": 0}, {"order": "spins opposed in none of the Fe–Mn2 pairs at 2.67 Å, all of the Fe–Mn1 pairs at 2.71 Å, none of the Fe–Mn2 pairs at 2.72 Å and none of the Mn2–Mn2 pairs at 3.12 Å (0.8 μB on Fe)", "energy_meV_per_magnetic_atom": 16.0}, {"order": "spins opposed in all of the Fe–Mn2 pairs at 2.67 Å, none of the Fe–Mn1 pairs at 2.71 Å, none of the Fe–Mn2 pairs at 2.72 Å and all of the Mn2–Mn2 pairs at 3.12 Å (0.9 μB on Fe)", "energy_meV_per_magnetic_atom": 90}]}, "ground_state": {"method": "r²SCAN", "program": "dft", "energy_above_hull_meV_per_atom": 12}, "notes_on_the_results": {"notes": ["By their coarse meshes of k-points, the list's energies can be several meV off.", "Spins are parallel out to 2.69 Å, and opposed in all of the Fe–Mn2 pairs at 2.76 Å and in all of the Mn1–Mn2 pairs at 2.91 Å.", "This is the lowest state found from 39 collinear starts. The list's distances and energies, per Mn or Fe atom, are from rougher runs with fewer k-points, on the structure relaxed from parallel spins. With the two compared states relaxed and with the full k-points, this state lies 17.7 meV per Mn or Fe atom below parallel spins. The list leaves out further states, from +30 up.", "By our own fit to the orders' energies, the couplings compete. So a non-collinear order, which this search leaves out, may be lower.", "This order ends lower than in the list, after a relaxation that strains the crystal by up to 1.7% and shifts atoms by up to 0.05 Å."]}}